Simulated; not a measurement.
{"formula": "K7(O2)6Cl", "space_group": "R-3", "property": "effective masses", "method": {"name": "r²SCAN without spin–orbit coupling or phonons, as the bare bands' conductivity masses, averaged over each edge's carriers at 300 K", "program": "The DFT code and BoltzTraP2 26.3.1"}, "notes": ["A carrier's mass is the harmonic mean over directions.", "The distance to the next band is the least at one k-point, among the states within 0.1 eV of the edge.", "A density-of-states mass is that of one band with both spins which would hold as many carriers.", "The moments are held in their order, which a real crystal may have lost at 300 K. Another order, even of nearly the same energy, can halve or double a heavy mass.", "Coordinates of k are in the reciprocal axes of the conventional cell.", "The remaining notes are on the crystal's structure and ground state.", "Where the moments lie on non-metals, the gap in r²SCAN can be far narrower than a hybrid functional's.", "r²SCAN can choose the wrong magnetic order, or give one to a crystal that really has none."], "caution": "Some of these results are doubtful; see the notes after them.", "structure": {"cell": {"a": 13.776, "c": 6.293}, "sites": [["K", "3a", 0, 0, 0], ["K", "18f", 0.0428, 0.2365, 0.6607], ["Cl", "3b", 0, 0, 0.5], ["O", "18f", 0.012, 0.8065, 0.9067], ["O", "18f", 0.0661, 0.4736, 0.8771]], "relaxed_in": "r²SCAN", "starting_structure": "a calculated one from the Alexandria database"}, "values": {"electron_mass_mₑ": 14, "electron_masses_by_direction_mₑ": {"in the ab plane": 21, "along c": 8.7}, "electron_density_of_states_mass_mₑ": 7.7, "effective_density_of_conduction_states_at_300_K_per_cm3": 5.3e+20, "conduction_bottom_at": "near k = (1, 0, 0.13)", "distance_to_the_next_conduction_band_of_its_spin_eV": 0.0, "distance_to_the_conduction_bottom_of_the_other_spin_eV": 3.85, "hole_mass_mₑ": 25, "hole_masses_by_direction_mₑ": {"in the ab plane": 42, "along c": 14}, "hole_density_of_states_mass_mₑ": 20, "effective_density_of_valence_states_at_300_K_per_cm3": 2.2e+21, "valence_top_at": "zone-boundary point k = (0.5, 0, 0.5)", "distance_to_the_next_valence_band_of_its_spin_eV": 0.0, "distance_to_the_valence_top_of_the_other_spin_eV": 0.5}, "ground_state": {"method": "r²SCAN", "program": "dft", "energy_above_hull_meV_per_atom": 42, "magnetic_order": "ferromagnetic", "kind_of_order_is_decided_in_this_method": false}, "notes_on_the_results": {"notes": ["The gap of these bands, 0.57 eV, is well under HSE06's, 2.33, so their edges may be other states than the real ones, or have other shapes.", "The remaining notes are on the crystal's structure and ground state.", "The magnetic order is undecided, since the lowest states are too close to rank with confidence.", "The gap depends on the order: in r²SCAN and on the same k-points, another state, with opposed spins and no net moment, has a gap that is 0.10 eV wider."], "on_the_method": {"known_error": "We have no test on magnets or on bands as narrow as its electrons' and holes', whose masses depend strongly on the functional, and whose real carriers often hop as small polarons."}}, "run_times": {"this_property": ["r²SCAN single point with band energies, 5 runs (20 atoms, 160 k-points, spin-polarised): from 24 s (bands at 32 k-points) to 78 s (bands at 320 k-points) on 16 vCPUs, summing to 3.7 min.", "BoltzTraP2, band interpolation and Boltzmann transport (20 atoms, 12 bands, 254 irreducible k-points): 8 s on 4 vCPUs (AMD EPYC).", "Together these used 59 vCPU-minutes."]}}